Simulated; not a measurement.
{"formula": "NbW3", "space_group": "Immm", "property": "relaxed structure and formation energy", "method": {"name": "r²SCAN", "program": "dft", "known_error": "On alloys and other crystals with few anions or none in our tests, it missed measured formation enthalpies by 0.05 eV per atom and volumes by 1.5% on average. Its competing phases and elements may have used any of our builds. Put on one zero, their energies agreed within 0.13 meV per atom in nine of ten, but about one magnetic run in fifty ended in another state."}, "notes": ["A learned potential took the relaxation's first steps, and DFT finished it. No distortion of lower symmetry was looked for, except any that an order of spins or orbitals brings, so the crystal may be unstable against one.", "The values with spin–orbit coupling rest on a further run, with no atom moved. All the others leave it out.", "The hull is built from a list of measured and predicted phases of these elements, in the same method. Most of those were relaxed by a learned potential and then loosely by DFT, which in a few left the potential's cell as it was.", "In our tests the cohesive energies of 22 transition metals missed by 0.4 eV per atom on average, and a compound carries its elements' errors in proportion.", "The states at the Fermi level are averaged over about 0.1 eV.", "A label such as W1 counts that element's sites, in the structure's order.", "The formation energy is relative to bcc Nb and bcc W."], "values": {"formation_energy_eV_per_atom": -0.051, "energy_above_hull_meV_per_atom": 11, "cohesive_energy_eV_per_atom": 7.64, "band_gap_eV": 0.0, "states_at_fermi_level_per_eV_per_atom": 0.38, "unenhanced_sommerfeld_coefficient_mJ_per_K2_per_mol_of_atoms": 0.89, "density_g_per_cm3": 16.38, "volume_Å3_per_atom": 16.34, "magnetic_order": "none", "formation_energy_with_spin_orbit_eV_per_atom": -0.042, "band_gap_with_spin_orbit_eV": 0.0, "states_at_fermi_level_with_spin_orbit_per_eV_per_atom": 0.38, "dimensions_of_bonding": 3, "is_polar": false, "nearest_neighbours_Å": {"W–W": 2.75, "Nb–W": 2.77}, "neighbours": {"Nb": "12 W (4 at 2.77, 4 at 2.79 and 4 at 3.18 Å) and 2 Nb at 3.19 Å", "W1": "10 W (4 at 2.75, 2 at 3.19 and 4 at 3.22 Å) and 4 Nb at 2.77 Å", "W2": "10 W (6 at 2.75 to 2.77 and 4 at 3.19 to 3.22 Å) and 4 Nb (2 at 2.79 and 2 at 3.18 Å)"}, "lowest_mixture_of_other_formulas": [{"formula": "NbW2", "space_group": "I4/mmm", "share_of_atoms": 0.5, "formation_energy_eV_per_atom": -0.06, "structure_is_from": "Alexandria"}, {"formula": "NbW5", "space_group": "Cmmm", "share_of_atoms": 0.5, "formation_energy_eV_per_atom": -0.05, "structure_is_from": "Alexandria"}], "energy_above_that_mixture_meV_per_atom": 4}, "structure": {"cell": {"a": 3.194, "b": 4.52, "c": 9.054}, "sites": [["Nb", "2a", 0, 0, 0], ["W", "2c", 0.5, 0.5, 0], ["W", "4j", 0.5, 0, 0.2527]], "relaxed_in": "r²SCAN", "before_relaxation": {"source": "a calculated one from the Open Quantum Materials Database", "space_group": "Immm", "cell": {"a": 3.208, "b": 4.541, "c": 9.094}, "sites": [["Nb", "2a", 0, 0, 0], ["W", "2c", 0.5, 0.5, 0], ["W", "4j", 0.5, 0, 0.2528]]}}, "notes_on_the_results": {"notes": ["The crystal lies 11 meV per atom above another structure of this formula, one built by analogy with a form of TaW₃, in space group Fm-3m. That structure has a formation energy of −0.062 eV per atom and 16.3 Å³ per atom, and is listed with 4 atoms in its primitive cell. On its own mesh of k-points, that structure's gap is zero in r²SCAN.", "No lower state came from starting with parallel or opposed spins."]}, "run_times": {"relaxation_and_ground_state": ["The learned potential PET-MAD, first guess at the structure, which DFT may not use (4 atoms): 18 s on 4 vCPUs (AMD EPYC).", "r²SCAN single point, 10 runs: from 7 s (4 atoms, 480 k-points, light settings) to 32 s (8 atoms, 240 k-points, spin-polarised, light settings) on 4 vCPUs (Intel Xeon), summing to 2.8 min.", "r²SCAN single point (8 atoms, 288 k-points, spin-polarised, light settings): 11 s on 16 vCPUs (Intel Xeon).", "r²SCAN relaxation (4 atoms, 512 k-points, 6 steps): 19 s on 4 vCPUs (Intel Xeon).", "r²SCAN relaxation (4 atoms, 3,456 k-points, 6 steps): 14 s on 16 vCPUs (Intel Xeon).", "r²SCAN single point with band energies (4 atoms, 648 k-points, bands at 520 k-points): 24 s on 4 vCPUs (Intel Xeon).", "r²SCAN single point with density of states (4 atoms, 3,087 k-points): 10 s on 16 vCPUs (Intel Xeon).", "r²SCAN+SOC single point with density of states (4 atoms, 3,087 k-points): 33 s on 16 vCPUs (Intel Xeon).", "Together these used 33 vCPU-minutes."]}}